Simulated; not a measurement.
{"formula": "YbRe2", "space_group": "P6_3/mmc", "property": "relaxed structure and formation energy", "method": {"name": "r²SCAN", "program": "our DFT code", "known_error": "On alloys and other crystals with few anions or none in our tests, it missed measured formation enthalpies by 0.05 eV per atom and volumes by 1.5% on average."}, "notes": ["A learned potential took the relaxation's first steps, and DFT finished it. No distortion of lower symmetry was looked for, except any that an order of spins or orbitals brings, so the crystal may be unstable against one.", "The values with spin–orbit coupling rest on a further run, with no atom moved and the spins started along c. All the others leave it out. In our tests on six compounds, our DFT code and VASP differed by 0.01 eV per atom on average in the coupling's effect on the formation energy.", "The hull is built from a list of measured and predicted phases of these elements, in the same method. Most of those were relaxed by a learned potential and then loosely by DFT, which in a few left the potential's cell as it was.", "In our tests the cohesive energies of 22 transition metals missed by 0.4 eV per atom on average, and a compound carries its elements' errors in proportion.", "The states at the Fermi level are averaged over about 0.1 eV.", "A label such as Re1 counts that element's sites, in the structure's order.", "The formation energy is relative to fcc Yb and hcp Re.", "Our list of phases has no other structure of this formula, so none was compared.", "r²SCAN binds trivalent Yb too weakly, by about 0.6 eV for each Yb atom beyond its usual error, and divalent YbCl₂ by 0.4, in our tests against measurement. It also puts Yb's filled 4f levels too high, which narrows the gap of a compound of divalent Yb or closes it."], "caution": "Some of these results are doubtful; see the notes after them.", "structure": {"cell": {"a": 5.362, "c": 8.69}, "sites": [["Yb", "4f", "1/3", "2/3", 0.0623], ["Re", "2a", 0, 0, 0], ["Re", "6h", 0.8289, 0.6578, 0.25]], "relaxed_in": "r²SCAN", "before_relaxation": {"source": "a calculated one from the Materials Project", "space_group": "P6_3/mmc", "cell": {"a": 5.427, "c": 8.637}, "sites": [["Yb", "4f", "1/3", "2/3", 0.0622], ["Re", "2a", 0, 0, 0], ["Re", "6h", 0.827, 0.654, 0.25]]}}, "values": {"formation_energy_eV_per_atom": -0.119, "energy_above_hull_meV_per_atom": 0, "cohesive_energy_eV_per_atom": 5.82, "band_gap_eV": 0.0, "states_at_fermi_level_per_eV_per_atom": 1.16, "unenhanced_sommerfeld_coefficient_mJ_per_K2_per_mol_of_atoms": 2.74, "density_g_per_cm3": 16.75, "volume_Å3_per_atom": 18.03, "magnetic_order": "antiferromagnetic", "kind_of_order_is_decided_in_this_method": false, "net_moment_μB_per_formula_unit": 0.0, "formation_energy_with_spin_orbit_eV_per_atom": -0.161, "band_gap_with_spin_orbit_eV": 0.0, "states_at_fermi_level_with_spin_orbit_per_eV_per_atom": 1.84, "dimensions_of_bonding": 3, "is_polar": false, "nearest_neighbours_Å": {"Re–Re": 2.61, "Yb–Re": 3.1}, "neighbours": {"Yb": "12 Re (3 at 3.10 and 9 at 3.14 Å) and 4 Yb (1 at 3.26 and 3 at 3.28 Å)", "Re1": "6 Re at 2.69 Å and 6 Yb at 3.14 Å [icosahedron]", "Re2": "6 Re (2 at 2.61, 2 at 2.69 and 2 at 2.75 Å) and 6 Yb (2 at 3.10 and 4 at 3.14 Å) [icosahedron]"}, "lowest_mixture_of_other_formulas": [{"formula": "Re", "share_of_atoms": 0.667}, {"formula": "Yb", "space_group": "Im-3m", "share_of_atoms": 0.333, "formation_energy_eV_per_atom": -0.024, "lies_below_the_elements_reference": true, "structure_is_from": "the Materials Project"}], "energy_above_that_mixture_meV_per_atom": -111}, "notes_on_the_results": {"notes": ["The relaxed crystal is itself among the listed phases, one from the Materials Project, and the Materials Project or the COD lists a sample in its space group.", "The magnetic order is undecided, since the lowest states are too close to rank with confidence. Only some starts reach its moments, and DFT often gives such a metal moments that the real one lacks, so this one's may not be real.", "Spin–orbit coupling's change in the states at the Fermi level is so large that it may come from a sharp peak in the density of states, and is then unreliable."]}, "run_times": {"relaxation_and_ground_state": ["Our DFT code, r²SCAN single point, 12 runs (12 atoms): from 18 s (196 k-points, light settings) to 5.0 min (196 k-points, spin-polarised, light settings) on 4 vCPUs (AMD EPYC), summing to 26 min.", "Our DFT code, r²SCAN single point, 14 runs (spin-polarised): from 85 s (12 atoms, 486 k-points) to 18 min (24 atoms, 96 k-points, light settings) on 16 vCPUs (AMD EPYC), summing to 70 min.", "Our DFT code, r²SCAN relaxation, 7 runs (12 atoms): from 63 s (486 k-points, 5 steps) to 6.0 min (486 k-points, spin-polarised, 5 steps) on 16 vCPUs (AMD EPYC), summing to 27 min.", "Our DFT code, r²SCAN single point with band energies (12 atoms, 486 k-points, bands at 95 k-points, spin-polarised): 4.1 min on 16 vCPUs (AMD EPYC).", "Our DFT code, r²SCAN single point with density of states (12 atoms, 144 k-points, 1,152-point k-mesh for the density of states, spin-polarised): 2.6 min on 16 vCPUs (AMD EPYC).", "Our DFT code, r²SCAN+SOC single point with density of states (12 atoms, 144 k-points, 1,152-point k-mesh for the density of states): 7.3 min on 16 vCPUs (AMD EPYC).", "Together these used 31 vCPU-hours."]}}